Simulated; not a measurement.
{"film": "CuAl2", "face": "θ-CuAl₂(001)", "precursor": "Cu(P(CH3)3)Cp", "co_reactants": ["AlH(CH3)2"], "abbreviations": {"CpH": "cyclopentadiene, C5H6", "Cp": "cyclopentadienyl, C5H5"}, "about": "A calculated cycle of thermal atomic layer deposition (ALD), in growth on one face of the film itself, so it says nothing of nucleation on another material. Its values are calculated, and use a measurement only where they say so. The precursor and the process may never have been tried, and volatility wasn't calculated. * marks an adsorbed species, (g) a gas and (s) a solid. Formulas show which atoms are joined, and no multiple bonds.", "caveat": "In rev-vdW-DF2's tests of this slab with Cl, CO and an adatom, a finer k-mesh than the energies' moved an energy of adsorption by up to 0.07 eV (5.8%), a wider cell (where the site was the same) by 0.02 eV (1.8%), and more held layers by 0.10 eV (8.0%), where the percentages are of those energies' mean size. The film is taken to be this form of the crystal, though it may grow in another, or be amorphous.", "series": ["Thermal ALD on θ-CuAl₂(001) with AlH(CH3)2, in which the metal's precursor changes", "Thermal ALD on θ-CuAl₂(001) from Cu(P(CH3)3)Cp, in which the co-reactant changes", "Thermal ALD from Cu(P(CH3)3)Cp and AlH(CH3)2, in which the film or its face changes"], "conditions": "Cu(P(CH3)3)Cp at 10 Pa for 2 s, then AlH(CH3)2 at 100 Pa for 10 s, each followed by 5 s in vacuum. Single AlH(CH3)2 units are in equilibrium with larger molecules, which are taken to land as such units with no barrier.", "method": {"slab": "The slab was cut from the crystal at rev-vdW-DF2's lattice (a = 6.044, c = 4.870 Å), and is 7.1 Å thick, with its lowest 55% of atoms held and Al outermost. In rev-vdW-DF2 it had the lowest surface energy of 29 endings of 9 low-index faces that aren't polar, each in its smallest cell, at chemical potentials midway between those of the film's equilibria with its two neighbouring solids.", "dft": "Plane-wave PAW DFT in our DFT code. Each adsorbed fragment and each step was calculated alone on a slab about 11 to 14 Å wide. Learned potentials proposed poses and paths, and rev-vdW-DF2 gave the structures and the adsorbates' harmonic vibrations. r²SCAN+rVV10, optB88-vdW and RPBE are single points on those. optB88-vdW is close kin to rev-vdW-DF2, so their agreement shows little. RPBE has no dispersion, and can leave a molecule unbound on those structures, which acts as a false barrier to its landing, so its kinetics means little for bulky precursors.", "network": "The steps were listed by rule: the loss of each ligand, the scissions of small fragments, chosen transfers of H and of ligands, and the ways to volatile products. A step outside that list may be faster. A metal complex or silane that any of our cycles doses is taken only in the pose in which it lands, even where a step makes it on the face. Some have a form that is lower by 0.2 to about 2 eV, so such a step can be far too slow. A larger ligand breaks down only by the one or two routes that a rough search with the learned potential PET-MAD found easiest, and takes H in one order. That choice matters: for one Ru precursor, adding other cycles' carbon fragments cut the growth 7 to 600 times, and the precursor's own deposition thousands of times. The co-reactant by itself runs on all this cycle's steps, which depend on the precursor's ligands, so its own deposit, and whether growth counts as self-limited, can differ greatly between cycles on one face.", "rates": "Harmonic transition-state theory, on the adsorbates' own modes less a saddle's lowest, with those under 50 cm⁻¹ raised to that, and ideal gases with their full entropy. There's no tunnelling, and equivalent paths count once. Diffusion and a molecule's landing in its adsorbed state are assumed to have no barrier. An atom joins or leaves a solid, with no barrier, as a bare adatom. On a flat face a lone one usually lies well above the solid, so the last ligand may leave more easily at a real step or island. A metal atom can also do so with one of the face's O, as at a kink, and in a further run with one halogen. Either can give etching, which may or may not be real. Where DFT's layers of a compound film's own elements, or of Al or Zn, gather into islands, atoms also pass straight between those and the solids, which can speed etching as well as growth, though a step's values are a lone adatom's. Other atoms first have to leave theirs.", "simulation": "Our own mean-field rate equations, with 15 sites a nm² and nothing fitted to measurements, ran from the clean face for up to 100 cycles. Residues can go on building up for thousands, so even a growth that isn't marked as still changing may later fall, or stop. By-products never return, one with a metal, Si or B but no C or H leaves no faster than its vapour pressure in that functional allows (where it isn't also a reactant, and the calculated solids and 100 Pa of O2 can make it up; RPBE's is often many powers of ten above the others', and can give false etching), and the face keeps its structure. In a cycle, residues stay on top and block the face, and a solid that their chemical potentials favour is only noted. The precursor was also run by itself, on the steps that all its cycles on this face share, and once more with its metal's carbides, nitrides, oxides and phosphides free to grow and one atomic layer of the film within reach. Any carbon of its own can also become graphite, with no barrier, in a third such run, and in no other. In those three its own O, and its N except on a nitride, are crowded as its other fragments are. No other solid has a surface of its own, so the model can miss the growth of an oxide that ends a real window. The cycles ended sooner only where they repeated exactly, or were very slow to integrate. Any others are marked as still changing if their deposit varied by over 5% plus 0.005 atoms a nm² in the last 30, unless they swing. A swing's mean can depend on the time steps. The metal and each calculated compound of the film's two elements can grow, with no barrier to nucleation or to mixing, though a bare metal atom reaches a compound only through its pure solid, and one atomic layer of the earlier film can react in each cycle, or in the whole of a reactant's run by itself. Many windows rest on that depth. Bare foreign adatoms that are under 1e-20 a site name no solid, unless the face also holds islands of them, or bare carbon chains.", "crowding": "A fragment's binding weakens as in DFT's layers of it, or of one with the same two or more atoms other than H, and steeply beyond the densest, which a small cell can make too sharp for a large ligand. Any other, and NH3, is raised by the layer's spreading pressure times its van der Waals footprint, and if it's volatile by at most its binding. Any attraction in DFT's layers is left out, unless single atoms gather into islands. A gas with a calculated vapour pressure counts as volatile above 1e-4 Pa, a sharp switch that can itself start or stop the growth. Only this cycle's own layers lend their curves, so another cycle on this face may crowd the same fragment differently. A molecule that may lie on top of the layer takes almost no room, so one that evaporates slowly can pile up past a layer. A metal complex's saddle is raised as its reactants are, and any other by the mean of its two sides. There are no hydrogen bonds between unlike species, so NH3 and H2O are hindered too much. In 5678 of our rev-vdW-DF2 calculations of a fragment or a saddle in a layer of another, made after this rule was chosen, the mean rise was 0.52 eV, and 0.80 eV by this rule, whose mean error was 0.50 eV (77% of the rises' mean size). 40% of those layers were of O, CO, Cl or F, and 75% on pure metals. A full layer can jam, since a step's products need their whole size in it, which can give a false lack of growth. Growth can be very sensitive to those sizes: making one residue 7% smaller cut one cycle's a hundredfold, and giving fragments that differ only in H their own sizes, in place of one, moved some onsets by over 200 K, in several functionals alike. The model also assumes that H crowds only H, that bare metal atoms crowd only each other, that a co-reactant's own O, N, halogen, Si, B, Al or Zn species crowd only each other (but for O beside a halide or oxide precursor), and that all the rest crowd each other. In DFT's layers those groups do crowd each other. The assumption stands in for a real layer's defects and for reactions on top of it, so the groups' amounts can add up to more than a real face holds. One further run has a single group. Where a layer was calculated in two cells, and its lone fragment binds more strongly in the wider one than in the narrower, that gain is left out, as is any smaller repulsion."}, "checks_against_measurements": ["This model missed our pass mark against published processes (70% of each outcome right, and temperatures within 50 K, better than guessing their median and 75% in order). So did an earlier version, whose cases guided its changes. It ran at its own doses, on flat faces, and is fitted to no case, but wasn't built blind to any. Growth counted, self-limited or not, at any temperature that the paper tried, unless one foreign solid stayed favoured. The figures are rev-vdW-DF2's. Its new cases are too few for a pass. Of 6 processes that grew the metal, it grew it in 3, but all of those are just old cases with one more dose. In 6 that grew an oxide or a nitride, it grew no metal, but nothing else either. For 7 precursors, its temperatures of decomposition were a mean 219 K from the published ones (42% of the absolute temperature; +162 K with its sign), or 120 K (23%; +40 K) if their carbon can become graphite, against 85 K for guessing their median. Many of the published ones are only upper bounds, and one is disputed. On the old cases, which are no test of the changes, it grew the metal in 19 of the 24 that did (RPBE in 4, and rev-vdW-DF2 in 2 if every adsorbate crowds every other), and wrongly in 3 of the 11 that didn't. It was off by 78 K (16%; +58 K) in 18 lowest reported temperatures of growth, against 47 K for guessing, and by 267 K (50%; +255 K) in 8 of decomposition, or 126 K (24%; +37 K) with graphite, against 86 K. Temperatures outside 50 to 650 °C count as those ends, and without graphite 9 of the 15 precursors didn't decompose below 650 °C. Most of the processes that grew the metal burn the ligands of Ru, Rh or Ir, and none confirms the model's growth from a chloride, or of a silicide or an aluminide.", "Against the tabulated enthalpies of 26 whole reactions of 12 precursors (halides, carbonyls and RuO₄), for each molecule of precursor, the mean absolute error was 1.57 eV (47% of the mean size) in rev-vdW-DF2, 1.59 (47%) in r²SCAN+rVV10, 1.94 (57%) in optB88-vdW and 1.76 (52%) in RPBE. Every one was too far uphill in every method, so the methods' spread doesn't show this error. VASP repeated three of them in all but RPBE, and was a further 0.05 to 0.36 eV uphill (2% to 13% of the error). In rev-vdW-DF2, 93 differences between them of over 0.3 eV (5.1 on average) were 15% off, and 95% had the right sign. So rev-vdW-DF2 missed our pass mark (0.5 eV and 15%). For 3 that burn two precursors' ligands, the mean absolute error was 5.53 eV (8.9% of the mean size) in rev-vdW-DF2, 4.46 (7.1%) in r²SCAN+rVV10, 5.67 (9.1%) in optB88-vdW and 4.88 (7.8%) in RPBE. So rev-vdW-DF2 missed our pass mark (the same).", "Against 15 barriers of small molecules on Ru, Rh, Ir and NiAl, derived from measurements (three are those of functionals that match molecular beams, one of them RPBE), the mean absolute error was 0.41 eV (46% of the mean size) in rev-vdW-DF2, 0.50 (55%) in r²SCAN+rVV10, 0.35 (39%) in optB88-vdW and 0.16 (18%) in RPBE. On average rev-vdW-DF2 put the 7 from the gas 0.56 eV (77%) too low, the 5 splittings on the surface 0.29 eV (31%) too low and the 3 recombinations 0.28 eV (22%) too high. In rev-vdW-DF2, 29 differences between them of over 0.2 eV (0.87 on average) were 58% off, and 86% had the right sign. So rev-vdW-DF2 missed our pass mark (0.2 eV and 25%, with differences under 50% off and 85% right in sign). RPBE met it. Trends between faces are barely tested. No measured case had a halogen, a precursor or a large ligand, or was on Mo or a silicide.", "Against 9 binding energies of H, O and small molecules on Ru, Rh and Ir, derived from measurements, the mean absolute error was 0.33 eV (29% of the mean size) in rev-vdW-DF2, 0.49 (43%) in r²SCAN+rVV10, 0.33 (29%) in optB88-vdW and 0.29 (25%) in RPBE. In rev-vdW-DF2, all of them were too strong. RPBE's error is mostly that of NH₃ and two alkanes, which it binds too weakly or not at all. In rev-vdW-DF2, 7 differences between them of over 0.2 eV (0.61 on average) were 25% off, and 100% had the right sign. So rev-vdW-DF2 missed our pass mark (0.2 eV and 25%, with differences under 50% off and 85% right in sign). Trends between faces are barely tested. No measured case had a halogen, a precursor or a large ligand, or was on Mo or a compound."], "this_network": {"fragments": 67, "steps": {"with a saddle": 86, "with no saddle on their lowest proposed path": 2, "with an estimated top": 1}, "layers": 13}, "how_steps_are_given": "Each functional's list is the reaction energy and the barrier (electronic, in eV), and log10 of the rate constant per second at 200, 300 and 400 °C. All are for the bare face, and count from reactants that lie apart, so crowding changes them. A rate is the constant times each reactant's coverage, and a landing's is for one site at its dose's pressure. The bonds and the prefactor are rev-vdW-DF2's, and the prefactor goes with the electronic barrier at 300 °C. The lists of fastest steps rank only scissions, chosen transfers and desorption, and not additions or most other reverse steps, which may be faster.", "cycle": {"simulation": "rev-vdW-DF2's at 50 °C", "outcome": "growth; a dose converts or removes nearly all of the main solid within reach, so the amounts may depend on that assumed depth; the co-reactant by itself, from the clean face, goes on depositing its own metal", "its last cycle's balance for each Cu atom, to two figures, without traces but with side reactions, which an endless supply of gas can make huge": "Cu(P(CH3)3)Cp(g) + 4 [AlH(CH3)2]2(g) → CuAl2(s) + 0.2 Al(s) + 0.3 Al(CH3)2Cp(g) + 0.39 AlCp(g) + 5.2 Al(CH3)3(g) + 0.31 CpH(g) + P(CH3)3(g) + 3.9 H2(g)", "route": "One closed route along that cycle's net flows, for one unit of CuAl2. Others run beside it, so its net reaction needn't be the balance.", "net": {"reaction": "Cu(P(CH3)3)Cp(g) + 9/2 [AlH(CH3)2]2(g) → CuAl2(s) + AlCp(g) + 6 Al(CH3)3(g) + P(CH3)3(g) + 9/2 H2(g)", "electronic energy, and free energy at 200, 300 and 400 °C with each gas at 1 bar, in eV": {"rev-vdW-DF2": [2.77, -2.29, -3.25, -4.21], "r²SCAN+rVV10": [3.5, -1.56, -2.51, -3.47], "optB88-vdW": [3.23, -1.83, -2.79, -3.74], "RPBE": [2.3, -2.76, -3.72, -4.68]}, "agreement": "The functionals agree on the sign at 300 °C, where they differ by up to 1.21 eV, or 39% of its mean size.", "by_other_methods": {"about": "Enthalpy at 298 K, partly from measurement. The gases and the solid's free atoms are in each method, in Gaussians, with rev-vdW-DF2's vibrations. The atoms condense by their elements' measured enthalpies of sublimation (CRC Handbook, 2000), and a compound forms from its elements in rev-vdW-DF2. It has no spin–orbit coupling, whose lowering of a heavy atom would put deposition further downhill. No rate or simulation uses it. Against the tabulated enthalpies of 12 reductions of gaseous halides and oxides by H₂, the mean absolute error was 0.46 eV (20% of the mean size) in ωB97M-V, 0.55 (23%) in ωB97M(2) and 0.35 (15%) in CCSD(T). So ωB97M-V missed our pass mark (0.5 eV and 15%). On the 26 reactions by which the slabs' methods were checked, the mean absolute error was 0.72 eV (21% of the mean size) in ωB97M-V, 0.85 (25%) in ωB97M(2) and 0.32 (9.4%) in CCSD(T). On the 3 that burn ligands, the mean absolute error was 1.68 eV (2.7% of the mean size) in ωB97M-V, 1.68 (2.7%) in ωB97M(2) and 0.32 (2.1%) in CCSD(T) (on the 1 that gave a value). No scored case had Rh or Ir.", "enthalpy_at_25_°C_eV": {"CCSD(T)": 3.31, "ωB97M-V": 2.67, "ωB97M(2)": 3.26}}}, "doses": [{"dose": "Cu(P(CH3)3)Cp", "sum": "13/14 CuAl2(s) + Cu(P(CH3)3)Cp(g) → 3/14 Cu9Al4(s) + AlCp(g) + P(CH3)3(g)", "steps": [{"step": "Cu(P(CH3)3)Cp(g) → Cu(P(CH3)3)(Cp)*", "rev-vdW-DF2": [-1.77, 0.0, 3.8, 3.7, 3.7], "r²SCAN+rVV10": [-1.78, 0.0, 3.8, 3.7, 3.7], "optB88-vdW": [-1.93, 0.0, 3.8, 3.7, 3.7], "RPBE": [-0.47, 0.0, 3.2, 2.5, 2.0]}, {"step": "Cu(P(CH3)3)(Cp)* → Cu(P(CH3)3)* + (Cp)*", "rev-vdW-DF2": [-0.89, 0.04, 12.1, 12.2, 12.2], "r²SCAN+rVV10": [-0.95, 0.06, 11.9, 12.0, 12.1], "optB88-vdW": [-0.81, 0.03, 12.2, 12.2, 12.3], "RPBE": [-1.02, 0.01, 12.4, 12.4, 12.4], "bonds_at_the_saddle": "Cu–C 2.60 Å", "log10_prefactor": 12.5}, {"step": "Cu(P(CH3)3)* → Cu* + P(CH3)3*", "rev-vdW-DF2": [0.51, 0.77, 4.7, 6.0, 7.0], "r²SCAN+rVV10": [0.49, 0.94, 2.9, 4.6, 5.8], "optB88-vdW": [0.45, 0.74, 5.0, 6.3, 7.3], "RPBE": [0.7, 0.92, 3.0, 4.7, 5.9], "bonds_at_the_saddle": "Cu–P 2.78 Å", "log10_prefactor": 12.8}, {"step": "P(CH3)3* → P(CH3)3(g)", "rev-vdW-DF2": [1.19, 1.19, 4.4, 6.4, 7.7], "r²SCAN+rVV10": [1.32, 1.32, 3.0, 5.2, 6.8], "optB88-vdW": [1.22, 1.22, 4.0, 6.1, 7.5], "RPBE": [0.5, 0.5, 11.8, 12.5, 12.9], "log10_prefactor": 16.8}, {"step": "Cu* → Cu(s)", "reaction_energy_eV": {"rev-vdW-DF2": -0.4, "r²SCAN+rVV10": -0.4, "optB88-vdW": -0.36, "RPBE": -0.32}}, {"step": "CuAl2(s) → CuAl(s) + Al*", "times": "13/14", "reaction_energy_eV": {"rev-vdW-DF2": 0.12, "r²SCAN+rVV10": 0.16, "optB88-vdW": 0.06, "RPBE": 0.08}}, {"step": "9/5 CuAl(s) → 1/5 Cu9Al4(s) + Al*", "times": "0.5952", "reaction_energy_eV": {"rev-vdW-DF2": 0.31, "r²SCAN+rVV10": 0.42, "optB88-vdW": 0.28, "RPBE": 0.26}}, {"step": "Al* + (Cp)* → Al(Cp)*", "note": "Its lowest proposed path had no saddle. Any further barrier is the height of a pose on that path over the lowest one.", "rev-vdW-DF2": [0.37, 2.2, 4.0, 5.3], "r²SCAN+rVV10": [0.28, 0.96, 2.5, 4.3, 5.5], "optB88-vdW": [0.37, 0.97, 2.4, 4.2, 5.4], "RPBE": [0.07, 1.06, 1.4, 3.4, 4.8], "log10_prefactor": 12.7}, {"step": "Al(Cp)* → AlCp(g)", "rev-vdW-DF2": [1.29, 1.29, 2.9, 5.1, 6.6], "r²SCAN+rVV10": [1.55, 1.55, 0.1, 2.8, 4.7], "optB88-vdW": [1.28, 1.28, 3.0, 5.2, 6.7], "RPBE": [0.85, 0.85, 7.6, 9.0, 9.9], "log10_prefactor": 16.5}, {"step": "2/3 Cu(s) + Al* → 1/3 Cu2Al3(s)", "times": "3/2", "reaction_energy_eV": {"rev-vdW-DF2": -0.34, "r²SCAN+rVV10": -0.48, "optB88-vdW": -0.31, "RPBE": -0.3}}, {"step": "Cu2Al3(s) → 2 CuAl(s) + Al*", "times": "1/14", "reaction_energy_eV": {"rev-vdW-DF2": 0.02, "r²SCAN+rVV10": 0.16, "optB88-vdW": 0.01, "RPBE": -0.03}}, {"step": "9/19 Cu2Al3(s) → 2/19 Cu9Al4(s) + Al*", "times": "19/21", "reaction_energy_eV": {"rev-vdW-DF2": 0.17, "r²SCAN+rVV10": 0.29, "optB88-vdW": 0.15, "RPBE": 0.12}}]}, {"dose": "AlH(CH3)2", "sum": "3/14 Cu9Al4(s) + 9/2 [AlH(CH3)2]2(g) → 27/14 CuAl2(s) + 6 Al(CH3)3(g) + 9/2 H2(g)", "steps": [{"step": "[AlH(CH3)2]2(g) → 2 AlH(CH3)2*", "times": "9/2", "rev-vdW-DF2": [-1.52, 0.0, 4.8, 4.4, 2.9], "r²SCAN+rVV10": [-1.68, 0.0, 4.9, 4.8, 4.2], "optB88-vdW": [-1.56, 0.0, 4.8, 4.5, 3.1], "RPBE": [-0.58, 0.0, 4.7, 3.1, 1.5]}, {"step": "AlH(CH3)2* → Al(CH3)2* + H*", "times": "6", "rev-vdW-DF2": [0.43, 0.45, 8.0, 8.8, 9.4], "r²SCAN+rVV10": [0.43, 0.61, 7.0, 8.1, 8.9], "optB88-vdW": [0.48, 0.48, 7.5, 8.4, 9.1], "RPBE": [0.51, 0.51, 7.1, 8.1, 8.8], "bonds_at_the_saddle": "Al–H 2.59 Å", "log10_prefactor": 12.8}, {"step": "AlH(CH3)2* → AlH(CH3)* + CH3*", "times": "3", "rev-vdW-DF2": [-0.07, 0.17, 9.7, 10.0, 10.2], "r²SCAN+rVV10": [0.03, 0.1, 10.4, 10.6, 10.7], "optB88-vdW": [-0.15, 0.22, 9.1, 9.5, 9.8], "RPBE": [-0.19, 0.28, 8.5, 9.0, 9.4], "bonds_at_the_saddle": "Al–C 2.66 Å", "log10_prefactor": 11.5}, {"step": "AlH(CH3)* → Al(CH3)* + H*", "times": "3", "rev-vdW-DF2": [0.34, 0.5, 8.5, 9.4, 10.1], "r²SCAN+rVV10": [0.33, 0.6, 7.5, 8.6, 9.3], "optB88-vdW": [0.43, 0.48, 8.7, 9.6, 10.2], "RPBE": [0.37, 0.44, 9.2, 10.0, 10.6], "bonds_at_the_saddle": "Al–H 3.47 Å", "log10_prefactor": 13.9}, {"step": "Al(CH3)* → Al* + CH3*", "times": "3", "rev-vdW-DF2": [-0.18, 0.32, 8.5, 9.1, 9.4], "r²SCAN+rVV10": [-0.04, 0.44, 7.2, 8.0, 8.5], "optB88-vdW": [-0.23, 0.31, 8.6, 9.1, 9.5], "RPBE": [-0.16, 0.45, 7.1, 7.9, 8.5], "bonds_at_the_saddle": "Al–C 2.38 Å", "log10_prefactor": 11.9}, {"step": "Al(CH3)2* + CH3* → Al(CH3)3*", "times": "6", "rev-vdW-DF2": [0.06, 0.23, 9.2, 9.7, 10.0], "r²SCAN+rVV10": [0.05, 0.16, 10.0, 10.3, 10.5], "optB88-vdW": [0.02, 0.25, 9.0, 9.4, 9.8], "RPBE": [0.09, 0.38, 7.6, 8.3, 8.8], "bonds_at_the_saddle": "Al–C 2.66 Å", "log10_prefactor": 11.6}, {"step": "Al(CH3)3* → Al(CH3)3(g)", "times": "6", "rev-vdW-DF2": [7.4, 9.1, 10.2], "r²SCAN+rVV10": [1.14, 1.14, 5.8, 7.7, 9.1], "optB88-vdW": [1.03, 1.03, 6.9, 8.7, 9.9], "RPBE": [13.0, 13.1, 13.1], "log10_prefactor": 17.7}, {"step": "1/14 Cu9Al4(s) + Al* → 9/14 CuAl2(s)", "times": "3", "reaction_energy_eV": {"rev-vdW-DF2": -0.19, "r²SCAN+rVV10": -0.25, "optB88-vdW": -0.14, "RPBE": -0.15}}, {"step": "2 H* → H2*", "times": "9/2", "rev-vdW-DF2": [0.13, 0.76, 5.3, 6.6, 7.6], "r²SCAN+rVV10": [0.1, 0.66, 6.5, 7.6, 8.4], "optB88-vdW": [0.22, 0.9, 3.9, 5.5, 6.6], "RPBE": [0.07, 0.81, 4.8, 6.2, 7.2], "bonds_at_the_saddle": "H–H 1.10 Å", "log10_prefactor": 13.3}, {"step": "H2* → H2(g)", "times": "9/2", "rev-vdW-DF2": [0.05, 0.05, 11.3, 11.2, 11.2], "r²SCAN+rVV10": [0.05, 0.05, 11.3, 11.3, 11.2], "optB88-vdW": [0.06, 0.06, 11.2, 11.1, 11.1], "RPBE": [-0.01, 0.0, 12.0, 11.8, 11.6], "log10_prefactor": 11.7}]}]}, "competing_reactions": {"fastest_steps_of_each_reactant_and_ligand": {"Cu(P(CH3)3)(Cp)*": [{"step": "Cu(P(CH3)3)(Cp)* → Cu(P(CH3)3)* + (Cp)*", "values": "as above"}, {"step": "Cu(P(CH3)3)(Cp)* + H* → Cu(P(CH3)3)* + CpH*", "note": "Its top isn't a converged saddle, but is held where a learned potential's was.", "rev-vdW-DF2": [-1.32, 9.2, 9.6, 9.9], "r²SCAN+rVV10": [-1.59, 0.09, 10.5, 10.7, 10.8], "optB88-vdW": [-1.19, 0.26, 8.7, 9.2, 9.6], "RPBE": [-1.36, 0.32, 8.1, 8.7, 9.1], "log10_prefactor": 11.5}, {"step": "Cu(P(CH3)3)(Cp)* → Cu(Cp)* + P(CH3)3*", "rev-vdW-DF2": [-0.46, 0.35, 8.8, 9.5, 9.9], "r²SCAN+rVV10": [-0.61, 0.39, 8.4, 9.1, 9.7], "optB88-vdW": [-0.39, 0.36, 8.8, 9.5, 9.9], "RPBE": [-0.67, 0.41, 8.2, 9.0, 9.5], "bonds_at_the_saddle": "Cu–P 2.76 Å", "log10_prefactor": 12.6}, {"step": "Cu(P(CH3)3)(Cp)* → Cu(P(CH3)3)Cp(g)", "rev-vdW-DF2": [1.77, 1.77, -0.3, 2.9, 5.1], "r²SCAN+rVV10": [1.78, 1.78, -0.4, 2.7, 4.9], "optB88-vdW": [1.93, 1.93, -2.0, 1.4, 3.8], "RPBE": [0.47, 0.47, 13.0, 13.1, 13.1], "log10_prefactor": 18.4}], "AlH(CH3)2*": [{"step": "AlH(CH3)2* → AlH(CH3)* + CH3*", "values": "as above"}, {"step": "AlH(CH3)2* → Al(CH3)2* + H*", "values": "as above"}, {"step": "AlH(CH3)2* → AlH(CH3)2(g)", "rev-vdW-DF2": [1.53, 1.53, 1.5, 4.2, 6.0], "r²SCAN+rVV10": [1.71, 1.71, -0.4, 2.6, 4.7], "optB88-vdW": [1.57, 1.57, 1.2, 3.9, 5.8], "RPBE": [0.97, 0.97, 7.5, 9.1, 10.2], "log10_prefactor": 17.7}], "P(CH3)3*": [{"step": "P(CH3)3* → P(CH3)3(g)", "values": "as above"}, {"step": "P(CH3)3* → P(CH3)2* + CH3*", "rev-vdW-DF2": [-0.2, 1.59, -3.1, -0.2, 1.8], "r²SCAN+rVV10": [-0.12, 1.73, -4.5, -1.4, 0.8], "optB88-vdW": [-0.27, 1.61, -3.3, -0.4, 1.7], "RPBE": [-0.29, 1.74, -4.6, -1.4, 0.8], "bonds_at_the_saddle": "C–P 2.37 Å", "log10_prefactor": 13.8}], "(Cp)*": [{"step": "(Cp)* → cyclo[CCHCHCHCH]* + H*", "rev-vdW-DF2": [0.01, 1.34, -0.6, 1.6, 3.1], "r²SCAN+rVV10": [-0.12, 1.23, 0.6, 2.6, 4.0], "optB88-vdW": [-0.06, 1.34, -0.6, 1.6, 3.1], "RPBE": [0.08, 1.53, -2.6, -0.1, 1.7], "bonds_at_the_saddle": "C–H 1.56 Å", "log10_prefactor": 13.4}, {"step": "(Cp)* → CHCHCHCHCH*", "rev-vdW-DF2": [0.06, 1.49, -2.7, -0.2, 1.7], "r²SCAN+rVV10": [-0.14, 1.49, -2.7, -0.1, 1.7], "optB88-vdW": [-0.01, 1.4, -1.8, 0.6, 2.3], "RPBE": [0.31, 1.61, -4.0, -1.2, 0.8], "bonds_at_the_saddle": "C–C 2.34 Å", "log10_prefactor": 12.9}], "CH3*": [{"step": "CH3* → CH2* + H*", "rev-vdW-DF2": [-0.02, 1.47, -2.2, 0.3, 2.0], "r²SCAN+rVV10": [-0.15, 1.42, -1.6, 0.7, 2.4], "optB88-vdW": [-0.06, 1.52, -2.7, -0.1, 1.7], "RPBE": [0.11, 1.64, -4.0, -1.2, 0.8], "bonds_at_the_saddle": "C–H 1.74 Å", "log10_prefactor": 13.2}, {"step": "CH3* → CH3(g)", "rev-vdW-DF2": [2.27, 2.27, -7.6, -3.6, -0.8], "r²SCAN+rVV10": [2.11, 2.11, -5.8, -2.1, 0.4], "optB88-vdW": [2.3, 2.3, -7.8, -3.8, -1.0], "RPBE": [1.95, 1.95, -4.1, -0.8, 1.6], "log10_prefactor": 16.4}]}, "the_precursor_alone": {"about": "One dose and purge of the precursor on the clean face at 400 °C, in rev-vdW-DF2's simulation.", "gases_given_off_less_taken_up_per_nm2": {"Cu(P(CH3)3)Cp(g)": -18, "P(CH3)3(g)": 18, "AlCp(g)": 10, "CpH(g)": 5.4, "H2(g)": 0.18, "C2H2(g)": 0.17}, "left_on_each_nm2": {"Cu*": 7.0, "cyclo[CCCHCHCH]*": 2.8, "C*": 0.098}, "one_of_its_routes": "Cu(P(CH3)3)Cp(g) → Cu(s) + 2/3 CpH(g) + P(CH3)3(g) + 1/3 cyclo[CCCHCHCH]*", "steps": [{"step": "Cu(P(CH3)3)Cp(g) → Cu(P(CH3)3)(Cp)*", "values": "as above"}, {"step": "Cu(P(CH3)3)(Cp)* → Cu(P(CH3)3)* + (Cp)*", "values": "as above"}, {"step": "Cu(P(CH3)3)* → Cu* + P(CH3)3*", "values": "as above"}, {"step": "(Cp)* → cyclo[CCHCHCHCH]* + H*", "times": "1/3", "values": "as above"}, {"step": "cyclo[CCHCHCHCH]* → cyclo[CCCHCHCH]* + H*", "times": "1/3", "rev-vdW-DF2": [0.32, 1.33, 0.8, 3.0, 4.6], "r²SCAN+rVV10": [0.48, 1.56, -1.7, 0.9, 2.8], "optB88-vdW": [0.19, 1.24, 1.8, 3.8, 5.2], "RPBE": [0.36, 1.26, 1.5, 3.6, 5.0], "bonds_at_the_saddle": "C–H 1.60 Å", "log10_prefactor": 14.7}, {"step": "(Cp)* + H* → CpH*", "times": "2/3", "rev-vdW-DF2": [-0.42, 0.64, 5.4, 6.5, 7.3], "r²SCAN+rVV10": [-0.64, 0.68, 5.0, 6.2, 7.0], "optB88-vdW": [-0.39, 0.67, 5.1, 6.3, 7.1], "RPBE": [-0.34, 0.7, 4.8, 6.0, 6.8], "bonds_at_the_saddle": "C–H 1.63 Å", "log10_prefactor": 12.2}, {"step": "CpH* → CpH(g)", "times": "2/3", "rev-vdW-DF2": [1.52, 1.52, 2.3, 5.0, 6.9], "r²SCAN+rVV10": [1.73, 1.73, 0.1, 3.2, 5.3], "optB88-vdW": [1.57, 1.57, 1.8, 4.6, 6.5], "RPBE": [0.62, 0.62, 12.0, 13.0, 13.1], "log10_prefactor": 18.4}, {"step": "P(CH3)3* → P(CH3)3(g)", "values": "as above"}, {"step": "Cu* → Cu(s)", "values": "as above"}]}, "by_thermodynamics": {"about": "Each reactant's most favourable overall reaction by itself or with the film, whatever its rate, among the calculated solids and this network's gases, by rev-vdW-DF2's free energy at 300 °C.", "Cu(P(CH3)3)Cp": {"reaction": "38/3 CuAl2(s) + Cu(P(CH3)3)Cp(g) → 8/3 Al4C3(s) + 41/3 CuAl(s) + AlP(s) + 7 H2(g)", "electronic energy, and free energy at 200, 300 and 400 °C with each gas at 1 bar, in eV": {"rev-vdW-DF2": [-4.44, -8.19, -8.65, -9.12], "r²SCAN+rVV10": [-5.61, -9.37, -9.83, -10.3], "optB88-vdW": [-6.18, -9.93, -10.39, -10.86], "RPBE": [-0.82, -4.57, -5.03, -5.5]}, "agreement": "The functionals agree on the sign at 300 °C, where they differ by up to 5.36 eV, or 63% of its mean size."}, "AlH(CH3)2": {"reaction": "5/3 CuAl2(s) + AlH(CH3)2(g) → 2/3 Al4C3(s) + 5/3 CuAl(s) + 7/2 H2(g)", "electronic energy, and free energy at 200, 300 and 400 °C with each gas at 1 bar, in eV": {"rev-vdW-DF2": [-0.55, -1.9, -2.07, -2.25], "r²SCAN+rVV10": [-0.7, -2.04, -2.22, -2.4], "optB88-vdW": [-0.76, -2.11, -2.28, -2.46], "RPBE": [0.45, -0.9, -1.07, -1.25]}, "agreement": "The functionals agree on the sign at 300 °C, where they differ by up to 1.21 eV, or 63% of its mean size."}}, "decomposition_in_the_gas": {"method": "Single points in Gaussian bases in our DFT code, on PBE0-D3(BJ) structures, for the single steps that a search with the learned potential OrbMol-v2 found likeliest. Saddles have transition-state theory's rates, and bonds that break without one a ceiling, from rejoining at every collision. The rates are for 10 Pa of the vapour in 100 Pa of N2, and are forward ones alone, so less is lost where the products rejoin. Surfaces, chains and routes of several steps aren't counted, and can be far faster. Against 5 measured rates of silanes' and aluminium alkyls' eliminations at high pressure, the rates were off by a mean factor of 18.1 in ωB97M-V, 19.8 in PBE0-D3(BJ) and 86.0 in r²SCAN-D4. As free-energy barriers, in ωB97M-V, 8 differences between them of over 0.2 eV (0.68 on average) were 29% off, and 100% had the right sign. So ωB97M-V missed our pass mark (tenfold, with differences under 50% off and 85% right in sign). No transition metal's rate was checked, nor the slowing at low pressure. These rates aren't in the simulation.", "Cu(P(CH3)3)Cp": {"fastest_at_400_°C": "Cu(P(CH3)3)Cp → CuCp + P(CH3)3", "doubts": ["Some of these results are doubtful; see the notes after them."], "log10 of a ceiling on the calculated channels' forward rate per second at 200, 300 and 400 °C": {"ωB97M-V": [-5.2, -1.2, 1.6], "PBE0-D3(BJ)": [-7.0, -2.7, 0.3], "r²SCAN-D4": [-10.7, -5.7, -2.3], "ωB97M(2)": [-9.4, -4.7, -1.4], "CCSD(T)": [-8.1, -3.6, -0.4]}, "notes_on_the_results": {"doubts": ["ωB97M-V's energy of Cu(P(CH3)3)Cp → CuCp + P(CH3)3 is 26 kJ/mol below CCSD(T)'s 240 (both electronic), so the main value is unsure."]}}, "AlH(CH3)2": {"fastest_at_400_°C": "AlH(CH3)2 → AlH(CH3) + CH3", "log10 of a ceiling on the calculated channels' forward rate per second at 200, 300 and 400 °C": {"ωB97M-V": [-20.9, -14.0, -9.5], "PBE0-D3(BJ)": [-19.9, -12.5, -7.8], "r²SCAN-D4": [-18.8, -11.5, -6.9], "ωB97M(2)": [-21.1, -13.9, -9.3], "CCSD(T)": [-20.2, -13.2, -8.7]}, "notes_on_the_results": {"doubts": ["The splitting of Al2H2(CH3)4 or Al3H3(CH3)6 isn't counted as decomposition. In ωB97M-V, under 0.1% of the formula units in 10 Pa are single AlH(CH3)2 at 100 °C, and 99.9% at 400 °C. The total lacks their reactions with each other, and the oligomers' own channels."]}}}}, "simulated_growth": {"about": "Simulated every 25 °C. Growth is the metal's atoms a nm² in the last cycle, and counts from 0.15. It's unlimited, as in chemical vapour deposition, if it's over 30 or if a dose of the precursor by itself still deposits over a quarter as much after 200 to 1,900 s of it, on the shared steps, which lack any traps or routes that this cycle's add. That deposit may then still be changing, by tenfold or more. What one reactant deposits otherwise is named at about that share, and etching is a net loss of the metal. Such rates assume an endless supply of gas. Self-limited growth needn't be saturated, since the cycle may clear the residues that stop a reactant by itself. A window is where growth is self-limited, the metal's share of the deposit is within 9 at.% of the film's, the precursor doesn't go on depositing with its residues, and no foreign solid is named. One is named only if it's favoured at the end of every dose (in unlimited growth, of the precursor's), among the elements and the incomplete set of compounds, nearly all binary, that were calculated. The face also has to hold over one atom a nm² of each of its foreign elements, even if only in whole ligands, so a solid may be favoured within a window too. Of several, the one that gains most for each of its atoms is named, though another may be more stable. All four functionals put every checked deposition from a halide, a carbonyl or RuO4 too far uphill, by about half of its enthalpy's mean size, so a lack of growth, or etching, may be false even where they agree.", "doubt": "As the precursor lands, a ligand already lets go of much of its hold on the metal, so its binding includes that, and its first barriers aren't those of the whole molecule. Whether a search finds such a form is partly chance, and can make similar precursors' binding differ by over 2 eV. The precursor's carbon has no sink in the model's main runs, so any that stays shuts the face, and limits the growth by assumption. A lack of deposition by the precursor alone, or a window's upper end, is therefore no sign that it's stable. In the other limit, if its carbon can also become graphite with no barrier, which may be too easy, the precursor alone first goes on depositing at 325 °C in rev-vdW-DF2. Only bare C atoms and chains become graphite, so any other fragments can jam the face, and delay that by over 100 K. In rev-vdW-DF2 at 50 to 175 and 350 to 400 °C a dose converts or removes nearly all of the main solid in the one layer within reach, so with a deeper reach it might go on. Near or below the simulated amounts of Cu*, CH3* and CH*, DFT's layers rebuild the face or react, so their saturation is unsure, and a real face may go on reacting.", "rev-vdW-DF2": {"outcomes": {"50 °C": "growth; a dose converts or removes nearly all of the main solid within reach, so the amounts may depend on that assumed depth; the co-reactant by itself, from the clean face, goes on depositing its own metal", "75 to 175 °C": "the cycles deposit an excess of the co-reactant's metal, off the film's composition, with solid C favoured; a dose converts or removes nearly all of the main solid within reach, so the amounts may depend on that assumed depth; the co-reactant by itself, from the clean face, goes on depositing its own metal", "200 to 225 °C": "the cycles deposit an excess of the co-reactant's metal, with solid C favoured; the co-reactant by itself, from the clean face, goes on depositing its own metal", "250 to 300 °C": "the cycles deposit an excess of the co-reactant's metal, with solid Al4C3 favoured; the co-reactant by itself, from the clean face, goes on depositing its own metal", "325 °C": "the cycles deposit an excess of the co-reactant's metal, off the film's composition, with solid Al4C3 favoured; the co-reactant by itself, from the clean face, goes on depositing its own metal", "350 to 375 °C": "the cycles deposit an excess of the co-reactant's metal, off the film's composition, with solid C favoured; a dose converts or removes nearly all of the main solid within reach, so the amounts may depend on that assumed depth; the co-reactant by itself, from the clean face, goes on depositing its own metal", "400 to 575 °C": "unlimited growth, off the film's composition, with solid C favoured; a dose converts or removes nearly all of the main solid within reach, so the amounts may depend on that assumed depth; the co-reactant by itself, from the clean face, goes on depositing its own metal", "600 to 650 °C": "the cycles deposit an excess of the co-reactant's metal, off the film's composition, with solid C favoured; a dose converts or removes nearly all of the main solid within reach, so the amounts may depend on that assumed depth; the co-reactant by itself, from the clean face, goes on depositing its own metal"}, "°C": [100, 150, 200, 250, 300, 350, 400], "Cu in a cycle": [21, 21, 0, 0, 0, 28, 30], "Al in a cycle": [890, 13000, 110000, 620000, 2500000, 4500000, 4200000], "Cu from the precursor alone, with no sink for its carbon": [0, 0.0062, 0, 0, 0.012, 0, 0], "Cu from the precursor alone, if its residues can form solids, and its carbon graphite, with no barrier": [0, 0.0062, 0, 0.019, 0.12, 1.6, 8.0], "atoms from AlH(CH3)2 alone, in one dose after a long exposure of the clean face": [880, 13000, 110000, 620000, 2500000, 4500000, 4200000], "still_changing_in_the_last_cycle": "200 °C", "C left in broken ligands by its first dose": [0.013, 0.86, 8.3, 14, 14, 14, 14]}, "r²SCAN+rVV10": {"outcomes": {"50 °C": "growth, off the film's composition; the co-reactant by itself, from the clean face, goes on depositing its own metal", "75 to 100 °C": "the cycles deposit an excess of the co-reactant's metal, off the film's composition, with solid Al4C3 favoured; the co-reactant by itself, from the clean face, goes on depositing its own metal", "125 to 150 °C": "the cycles deposit an excess of the co-reactant's metal, off the film's composition, with solid C favoured; the co-reactant by itself, from the clean face, goes on depositing its own metal", "175 to 200 °C": "the cycles deposit an excess of the co-reactant's metal, off the film's composition, with solid C favoured; a dose converts or removes nearly all of the main solid within reach, so the amounts may depend on that assumed depth; the co-reactant by itself, from the clean face, goes on depositing its own metal", "225 to 325 °C": "the cycles deposit an excess of the co-reactant's metal, with solid C favoured; the co-reactant by itself, from the clean face, goes on depositing its own metal", "350 °C": "the cycles deposit an excess of the co-reactant's metal, with solid Al4C3 favoured; the co-reactant by itself, from the clean face, goes on depositing its own metal", "375 °C": "the cycles deposit an excess of the co-reactant's metal, off the film's composition, with solid Al4C3 favoured; the co-reactant by itself, from the clean face, goes on depositing its own metal", "400 to 650 °C": "the cycles deposit an excess of the co-reactant's metal, off the film's composition, with solid C favoured; a dose converts or removes nearly all of the main solid within reach, so the amounts may depend on that assumed depth; the co-reactant by itself, from the clean face, goes on depositing its own metal"}, "°C": [100, 150, 200, 250, 300, 350, 400], "Cu in a cycle": [5.2, 1.7, 15, 0, 0, 0, 19], "Al in a cycle": [900, 14000, 130000, 290000, 2000000, 5700000, 4800000], "Cu from the precursor alone, with no sink for its carbon": [0.022, 0, 0, 0, 0.026, 0.014, 0], "Cu from the precursor alone, if its residues can form solids, and its carbon graphite, with no barrier": [0.022, 0, 0, 0.016, 0.015, 0.25, 2.0], "atoms from AlH(CH3)2 alone, in one dose after a long exposure of the clean face": [900, 14000, 28000, 290000, 2000000, 5700000, 4800000], "still_changing_in_the_last_cycle": "100 and 225 °C", "C left in broken ligands by its first dose": [0.34, 10, 14, 14, 14, 14, 14]}, "optB88-vdW": {"outcomes": {"50 °C": "self-limited growth, off the film's composition; a dose converts or removes nearly all of the main solid within reach, so the amounts may depend on that assumed depth", "75 °C": "self-limited growth, off the film's composition, with solid C favoured; a dose converts or removes nearly all of the main solid within reach, so the amounts may depend on that assumed depth", "100 °C": "growth, with solid C favoured; a dose converts or removes nearly all of the main solid within reach, so the amounts may depend on that assumed depth; the co-reactant by itself, from the clean face, goes on depositing its own metal", "125 to 200 °C": "the cycles deposit an excess of the co-reactant's metal, off the film's composition, with solid C favoured; a dose converts or removes nearly all of the main solid within reach, so the amounts may depend on that assumed depth; the co-reactant by itself, from the clean face, goes on depositing its own metal", "225 to 300 °C": "the cycles deposit an excess of the co-reactant's metal, with solid Al4C3 favoured; the co-reactant by itself, from the clean face, goes on depositing its own metal", "325 °C": "the cycles deposit an excess of the co-reactant's metal, off the film's composition, with solid Al4C3 favoured; the co-reactant by itself, from the clean face, goes on depositing its own metal", "350 to 375 °C": "the cycles deposit an excess of the co-reactant's metal, off the film's composition, with solid C favoured; a dose converts or removes nearly all of the main solid within reach, so the amounts may depend on that assumed depth; the co-reactant by itself, from the clean face, goes on depositing its own metal", "400 to 650 °C": "unlimited growth, off the film's composition, with solid C favoured; a dose converts or removes nearly all of the main solid within reach, so the amounts may depend on that assumed depth; the co-reactant by itself, from the clean face, goes on depositing its own metal"}, "°C": [100, 150, 200, 250, 300, 350, 400], "Cu in a cycle": [28, 23, 27, 0, 0, 28, 32], "Al in a cycle": [58, 520, 5300, 38000, 180000, 670000, 1500000], "Cu from the precursor alone, with no sink for its carbon": [0.0053, 0, 0.0095, 0.021, 0, 0, 0], "Cu from the precursor alone, if its residues can form solids, and its carbon graphite, with no barrier": [0.0053, 0, 0.012, 0.019, 0.012, 1.6, 10], "atoms from AlH(CH3)2 alone, in one dose after a long exposure of the clean face": [28, 500, 5300, 38000, 180000, 670000, 1500000], "still_changing_in_the_last_cycle": "225 °C", "C left in broken ligands by its first dose": [0.014, 0.92, 8.8, 14, 14, 14, 16]}, "RPBE": {"outcomes": {"50 °C": "self-limited growth, off the film's composition", "75 to 100 °C": "growth, off the film's composition; a dose converts or removes nearly all of the main solid within reach, so the amounts may depend on that assumed depth; the co-reactant by itself, from the clean face, goes on depositing its own metal", "125 °C": "growth; a dose converts or removes nearly all of the main solid within reach, so the amounts may depend on that assumed depth; the co-reactant by itself, from the clean face, goes on depositing its own metal", "150 °C": "growth, off the film's composition, with solid C favoured; a dose converts or removes nearly all of the main solid within reach, so the amounts may depend on that assumed depth; the co-reactant by itself, from the clean face, goes on depositing its own metal", "175 to 200 °C": "the cycles deposit an excess of the co-reactant's metal, off the film's composition, with solid C favoured; a dose converts or removes nearly all of the main solid within reach, so the amounts may depend on that assumed depth; the co-reactant by itself, from the clean face, goes on depositing its own metal", "225 to 250 °C": "the cycles deposit an excess of the co-reactant's metal, off the film's composition, with solid C favoured; the co-reactant by itself, from the clean face, goes on depositing its own metal", "275 to 375 °C": "the cycles deposit an excess of the co-reactant's metal, with solid C favoured; the co-reactant by itself, from the clean face, goes on depositing its own metal", "400 °C": "the cycles deposit an excess of the co-reactant's metal, off the film's composition, with solid C favoured; the co-reactant by itself, from the clean face, goes on depositing its own metal", "425 to 625 °C": "the cycles deposit an excess of the co-reactant's metal, off the film's composition, with solid C favoured; a dose converts or removes nearly all of the main solid within reach, so the amounts may depend on that assumed depth; the co-reactant by itself, from the clean face, goes on depositing its own metal", "650 °C": "the cycles deposit an excess of the co-reactant's metal, off the film's composition, with solid C favoured; the co-reactant by itself, from the clean face, goes on depositing its own metal"}, "°C": [100, 150, 200, 250, 300, 350, 400], "Cu in a cycle": [8.6, 17, 18, 0.15, 0, 0, 1.7], "Al in a cycle": [11, 60, 320, 810, 1100, 1300, 1700], "Cu from the precursor alone, with no sink for its carbon": [-0.032, 0, 0.012, 0.024, 0.0062, 0, 0.007], "Cu from the precursor alone, if its residues can form solids, and its carbon graphite, with no barrier": [-0.032, 0, 0.012, 0.025, 0.026, 0.026, 0.27], "atoms from AlH(CH3)2 alone, in one dose after a long exposure of the clean face": [2.6, 48, 320, 810, 1100, 1200, 1700], "still_changing_in_the_last_cycle": "225 to 250 °C", "C left in broken ligands by its first dose": [0, 0, 0.1, 1.8, 5.8, 7.1, 7.3]}, "rev-vdW-DF2, if every adsorbate crowds every other": {"50 °C": "self-limited growth, off the film's composition, with solid Al4C3 favoured", "75 °C": "growth, with solid C favoured; a dose converts or removes nearly all of the main solid within reach, so the amounts may depend on that assumed depth; the co-reactant by itself, from the clean face, goes on depositing its own metal", "100 °C": "growth, off the film's composition, with solid C favoured; the co-reactant by itself, from the clean face, goes on depositing its own metal", "125 to 200 °C": "the cycles deposit an excess of the co-reactant's metal, off the film's composition, with solid C favoured; a dose converts or removes nearly all of the main solid within reach, so the amounts may depend on that assumed depth; the co-reactant by itself, from the clean face, goes on depositing its own metal", "225 °C": "the cycles deposit an excess of the co-reactant's metal, off the film's composition, with solid C favoured; a dose converts or removes nearly all of the main solid within reach, so the amounts may depend on that assumed depth", "250 to 300 °C": "the cycles deposit an excess of the co-reactant's metal, with solid C favoured; the co-reactant by itself, from the clean face, goes on depositing its own metal", "325 °C": "the cycles deposit an excess of the co-reactant's metal, off the film's composition, with solid C favoured; the co-reactant by itself, from the clean face, goes on depositing its own metal", "350 to 650 °C": "the cycles deposit an excess of the co-reactant's metal, off the film's composition, with solid C favoured; a dose converts or removes nearly all of the main solid within reach, so the amounts may depend on that assumed depth; the co-reactant by itself, from the clean face, goes on depositing its own metal"}}, "one_simulated_cycle": {"about": "Cycle 100 of rev-vdW-DF2's simulation at 50 °C, on each nm². Only the largest amounts are given.", "doses": [{"dose": "Cu(P(CH3)3)Cp", "gases_given_off_less_taken_up": {"Cu(P(CH3)3)Cp(g)": -24, "P(CH3)3(g)": 24, "AlCp(g)": 9.5, "CpH(g)": 7.6, "Al(CH3)2Cp(g)": 4.1, "H2(g)": 2.3, "Al(CH3)3(g)": 0.92}, "left_after_its_purge": {"(Cp)*": 2.8, "Al(Cp)*": 0.42}, "change_in_solids": {"CuAl2(s)": -4.7, "Cu9Al4(s)": 3.2, "Al(s)": -0.92, "CuAl(s)": 0.64}}, {"dose": "AlH(CH3)2", "gases_given_off_less_taken_up": {"Al(CH3)3(g)": 120, "[AlH(CH3)2]2(g)": -97, "H2(g)": 92, "Al(CH3)2Cp(g)": 3.2, "[AlH(CH3)2]3(g)": -0.83, "AlH(CH3)2(g)": -0.11, "CpH(g)": 0.011}, "left_after_its_purge": {"Al*": 12, "AlH2(CH3)*": 5.7, "CH3*": 5.5, "AlH(CH3)*": 1.1, "H*": 0.43}, "change_in_solids": {"CuAl2(s)": 29, "Al(s)": 5.7, "Cu9Al4(s)": -3.2, "CuAl(s)": -0.62}}]}, "simulated_window_up_to_400_°C": {"rev-vdW-DF2": "none", "r²SCAN+rVV10": "none", "optB88-vdW": "none", "RPBE": "none", "agreement": "No functional has one.", "rev-vdW-DF2, if every adsorbate crowds every other": "none", "solids_within_a_cycle": "At 50 °C rev-vdW-DF2 favours solid Al4C3 after AlH(CH3)2, by 0.12 eV an atom. The model keeps such atoms on top, for another dose to remove, so a real film may be less pure, or that solid.", "self-limited growth, without the window's other conditions": {"rev-vdW-DF2": "none", "r²SCAN+rVV10": "none", "optB88-vdW": "50 to 75 °C", "RPBE": "50 °C"}}}